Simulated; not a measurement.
{"formula": "In6MoO12", "space_group": "R-3", "property": "point defect", "of": {"defect": "interstitial In"}, "method": {"name": "r²SCAN supercell at one k-point, searched from several starting structures in PBEsol, relaxed in VASP, given its energies by single points in our DFT code, corrected for its size, and set against HSE06's band edges", "program": "VASP 6.6.1 for the supercells' structures, with our DFT code for their energies, our DFT code for the band edges and the permittivity, and pydefect 0.10.1 for the correction", "known_error": "This sort of defect wasn't checked systematically, but donors' levels deeper than 0.1 eV were 0.4 eV from measured ones on average, and anion vacancies' 0.6 eV; formation energies were 0.5 eV off for Schottky and Frenkel pairs, nearly all in halides, and a like calculation of neutral oxygen vacancies was 0.8 eV off. All those tests but the oxygen vacancies' had VASP's energies for the supercells, and not our DFT code's. The cells weren't relaxed again in our DFT code, which would usually change the energies only slightly. A capture's relaxation and emission peak are more sensitive to that."}, "notes": ["Charges from +3 to +1 were calculated, in a supercell of 76 atoms whose images lie 9.5 Å apart. There, at one mean-value k-point, away from Γ, VASP relaxed seven defect structures with PBEsol, and then, with r²SCAN, the best at each charge that the defect held. A relaxation stops, often at its first step in the second functional, once it is predicted to gain under 4 meV more in the first or 8 meV in the second, and that gain is counted. One that runs out of steps may have up to 50 meV left. The size correction (after Kumagai and Oba) uses a static permittivity of 21 to 99 by axis.", "Only its likeliest places were calculated, so a lower one may have been missed. Only the nearest neighbours are listed, so longer bonds may be left out. In such a compound of Mo, HSE06's gap may be too wide as well as too narrow, and the levels' depths err with it. The edges' error also passes into the formation energies of charged states, and of those with a shallow or localised carrier.", "The remaining notes are on the crystal's structure and ground state.", "The gap in r²SCAN is typically 20 to 30% too narrow, by our tests."], "caution": "Some of these results are doubtful; see the notes after them.", "structure": {"cell": {"a": 9.508, "c": 8.951}, "sites": [["In", "18f", 0.0336, 0.2497, 0.6445], ["Mo", "3a", 0, 0, 0], ["O", "18f", 0.0172, 0.1768, 0.8814], ["O", "18f", 0.0195, 0.2187, 0.3946]], "relaxed_in": "r²SCAN", "starting_structure": "a calculated one from the Alexandria database"}, "values": {"host_band_gap_eV": 3.67, "stable_charges": [3, 2, 1], "further_charges_may_be_stable": true, "transition_levels": [{"charges": "+3/+2", "above_valence_band_eV": 2.69, "below_conduction_band_eV": 0.98, "kind": "electron localised at the defect"}, {"charges": "+2/+1", "above_valence_band_eV": null, "below_conduction_band_eV": null}], "formation_energy_with_fermi_level_at_valence_band_top_eV": {"+3": -5.39, "+2": -2.71, "+1": null}, "formation_energy_with_fermi_level_in_mid_gap_eV": 0.11, "growth_for_these_energies": {"favours_the_defect": "most", "chemical_potentials_from_elements_at_0_K_eV": {"In": -1.38}, "in_equilibrium_with": ["the phases into which the crystal would decompose, in its place", "solid In₂O₃ from the Materials Project", "solid In₂Mo₃O₁₂ from the Materials Project", "solid MoO₂ from the Materials Project"]}, "opposite_growth": {"chemical_potentials_from_elements_at_0_K_eV": {"In": -2.98}, "in_equilibrium_with": ["the phases into which the crystal would decompose, in its place", "O₂ gas at 1000 K and 1 bar", "solid In₂O₃ from the Materials Project"], "adds_to_formation_energy_eV": 1.6}, "unpaired_electrons": {"+3": 0, "+2": 1}, "capture_of_a_carrier": {"charge_before": 2, "captures": "hole", "zero_phonon_line_eV": 2.69, "relaxation_energy_eV": 0.89, "mean_phonon_energy_meV": 66, "huang_rhys_factor": null, "classical_barrier_to_nonradiative_capture_eV": 0.91, "emission_peak_if_radiative_eV": 1.8, "emission_width_at_300_K_eV": 0.62}}, "ground_state": {"method": "r²SCAN", "program": "our DFT code", "energy_above_hull_meV_per_atom": 32, "magnetic_order": "none"}, "notes_on_the_results": {"notes": ["Aligned by the mean electrostatic potential, HSE06's valence-band top lies 0.74 eV below r²SCAN's, and its conduction-band bottom 0.20 eV above r²SCAN's, whose gap is 2.73 eV with the supercell's settings. Unless it is said below, a deep level stays put while those edges move, so its depth changes by that edge's shift.", "The formation energies and levels are from single points in our DFT code with r²SCAN, at the same k-point, on the structures that VASP relaxed: the perfect cell's and the defect's at charges of +3, +2 and +1, and also as the trapped electron distorts it. The elements' energies are our DFT code's too, as the chemical potentials are. The structures, the spins, the orbitals that decide which states count, the band masses and the relaxation that follows a capture are VASP's. So are r²SCAN's own gap and band edges above, and the energy by which the perfect crystal traps a carrier, which therefore compares only roughly with the energies here.", "At the level (+3/+2) the electron is localised on a single Mo (one with 6 O neighbours). Its energy is taken from the orbital that it fills, in the distorted cell with that orbital empty, since r²SCAN would spread it out, and moves with the conduction-band bottom from r²SCAN to HSE06. The level (+2/+1) isn't given: a further electron may well be held like the one before it, but this method can't show how deeply. It isn't known whether the defect can turn negative.", "At a charge of +3, it has 6 O at 2.15 Å. At a charge of +2 the defect has the localised electron. 71% of its orbital is on one Mo. The Mo's 6 bonds to O, of 1.92 Å, change by between −0.14 and +0.14 Å.", "These energies put the crystal 32 meV per atom above its competing phases of other formulas, so it is taken as level with them, which narrows the chemical potentials' range or fixes them. From its element at 0 K, whatever else that would form, it costs 1.38 eV less.", "At a charge of +2 the defect can capture a hole from the valence-band top, which frees 2.69 eV. The atoms then move, by 4.9 amu^½ Å in mass-weighted distance, and give 0.89 eV to phonons, so the emission peaks at 1.80 eV. Of that relaxation, 0.38 eV is the correction for the cell's size, mostly for the ions' polarisation beyond it. The motion and its forces are only those within the cell. By the forces that set off that motion, the phonons' mean energy is 66 meV, and so the Huang–Rhys factor is 14. That makes the band 0.57 eV wide at half its height in the cold, and 0.62 eV at 300 K. The two states' parabolas cross 0.91 eV up, which is the classical barrier to capture without light. Any error in HSE06's gap passes into these energies. Stiff modes rule the phonons' mean energy, and far softer ones the atoms' motion, so that Huang–Rhys factor can't be trusted. The hole is taken from its band's edge, though by this method it first traps itself in this crystal, by 0.85 eV, which would lower the zero-phonon line by as much. In our tests in GaN, this method's emission peaks were 0.15 to 0.9 eV too low.", "These further numbers aren't settled. A state at a charge of +1 isn't counted, since this method can't put a further, loosely held electron on the same footing as the trapped first one. If it is counted, then by r²SCAN's own states, at +3, +2 and +1, without the trapped one, (+2/+1) lies 0.22 eV inside the conduction band. A carrier in a wide orbital is counted from its band edge there, and moves with it from r²SCAN to HSE06. The energy of so spread an electron depends on the cell. At its one k-point, the perfect crystal's lowest empty level lies 0.05 eV above the conduction-band bottom.", "By this method an electron also traps itself in the perfect crystal, by 0.64 eV, so no more than the rest of its depth binds it to the defect. Whether a charge more negative than +1 is stable isn't known, since that turns on an energy that this method can't give.", "These numbers aren't settled, and are only for information. With the Fermi level at the valence-band top, the formation energy came out at 0.93 eV or less at a charge of +1 and 4.58 eV or less at 0. A bound isn't a run's energy, but that of the next charge with a weakly bound carrier added.", "O₂ is taken as no richer than at 1000 K and 1 bar, and all else is at 0 K. With the Fermi level less than 1.80 eV above the valence-band top its energy is below zero, so it would form until it had pushed the Fermi level back."]}, "run_times": {"this_property": ["Our DFT code, r²SCAN single point (19 atoms, 54 k-points): 9 s on 4 vCPUs (Intel Xeon 6975P-C).", "Our DFT code, HSE06 single point with band energies (19 atoms, 54 k-points, bands at 3 k-points): 57 s on 16 vCPUs (AMD EPYC).", "Our DFT code, r²SCAN single point with band energies (19 atoms, 100 k-points, bands at 4 k-points): 5 s on 16 vCPUs (Intel Xeon).", "Our DFT code, r²SCAN DFPT Γ-point phonons, permittivity and Born charges with their ground state (19 atoms, 81 k-points, further k-points of its own for the field's response): 62 s on 16 vCPUs (AMD EPYC).", "Our DFT code, r²SCAN DFPT Γ-point phonons with their ground state (19 atoms, 275 k-points): 84 s on 16 vCPUs (AMD EPYC).", "pydefect, finite-size charge corrections, 18 runs: 2 to 6 s each on 4 vCPUs, summing to 56 s.", "Our DFT code, r²SCAN single point, 5 runs (1 k-point): from 42 s (77 atoms, charged cell) to 2.0 min (77 atoms, spin-polarised, charged cell) on 4 vCPUs (Intel Xeon), summing to 5.7 min.", "Our DFT code, r²SCAN single point with band energies (19 atoms, 100 k-points, bands at 14 k-points): 23 s on 4 vCPUs (Intel Xeon).", "Its runs, timed or not, include those on the perfect crystal, and any on an element, but not those behind its hull of competing phases."]}}